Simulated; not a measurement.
{"material": "monolayer Bi₂Se₃ on Pt(111)", "family": "contacts to monolayer semiconductors", "design": {"channel": "Bi2Se3", "contact": "Pt", "face": null}, "system": "monolayer Bi₂Se₃ on Pt(111)", "channel": "Bi₂Se₃", "contact": "Pt", "contact_structure": "fcc", "contact_face": "(111)", "method": "One unstrained sheet on a slab of the contact, relaxed in r²SCAN+rVV10 by our DFT code, with 0.1 eV of Gaussian smearing, from a structure that the learned potential PET-MAD had chosen and relaxed. The Fermi level and the electrostatic potential are from r²SCAN+rVV10 single points in our DFT code. The work of separation is from r²SCAN+rVV10 single points on the whole and its two parts, in our DFT code. The free sheet's HSE06 band edges, from our DFT code, with spin–orbit shifts from HSE06 runs with and without the coupling in our DFT code, are placed by the electrostatic potential at the sheet's innermost atoms. The values are the cells' weighted mean. The check against measurements used spin–orbit shifts from r²SCAN+rVV10 in VASP, and wasn't repeated with the shifts that are used here.", "check_against_measurements": {"summary": "Against published spectra of 18 monolayers on clean conductors (such as those of Bruix et al.), hole barriers were 0.20 eV off (root mean square, and 0.64 at worst), and the change from one channel to another 0.13 eV off, while three monolayer transistors' electron barriers (Xing et al. and Liu et al.) were 0.16 to 0.63 eV under the calculated ones. The change from one contact to another is much less sure: in those spectra it was 0.23 eV off, no better than predicting no change (0.20), and in devices, mostly of thicker flakes that were calculated as one sheet, it was 0.34 eV off against 0.42, a gain that rests on one laboratory's series, with only 5 of 14 large calculated changes measured at half their size or more. One more measured contact gave no result, as its relaxation didn't settle. A later comparison, with one spectrum each of MoSSe, WSSe, PtTe₂, phosphorene, arsenene and PbI₂ (such as that of Sakano et al.), was worse: their hole barriers were 0.38 eV off (0.73 for phosphorene), and a change of channel 0.41 eV, against 0.73 for predicting none. Beyond those, only the dichalcogenides of Mo and W, PtSe₂, InSe and GaSe were compared. The other properties, the metallic compounds and most of the other contacts weren't.", "properties": {"electron barrier": {"bar": "missed, with an error of 0.23 eV in a change of contact in spectra, against 0.20 for predicting no change, though it met the bar in devices and, over all the spectra, for a change of channel", "least_change_taken_as_resolved": "0.45 eV"}, "hole barrier": {"bar": "missed, with an error of 0.23 eV in a change of contact in spectra, against 0.20 for predicting no change, though it met the bar in devices and, over all the spectra, for a change of channel", "least_change_taken_as_resolved": "0.45 eV"}}, "failed": {"a barrier's change between two contacts, against spectra": "an error in a change of 0.23 eV, against a bar of 0.40 and 0.20 for predicting no change, though it beat that against devices"}}, "limits": "This is an ideal, clean and static contact to an undoped sheet, unlike a metal that is evaporated straight onto one. The free sheet's edges are moved rigidly, which leaves out the contact's screening of the gap and the mixing of their states. Barriers read from transistors can be far lower. Only pure Fe, Co and Ni have spin, and no charge density wave is looked for, though a contact's free top layer can relax into one. The sheet can shift one thin slab's work function by up to about 0.3 eV.", "caution": "Some of these results are doubtful; see the notes after them.", "definitions": "The electron barrier is the sheet's conduction edge less the Fermi level, and the hole barrier the Fermi level less its valence edge. The spacing is between the two facing planes of atoms. The work of separation parts the two without letting either relax.", "free_sheet": {"structure": "quintuple layer", "lattice_A": [4.129, 4.129], "ionisation_energy_eV": 6.283, "electron_affinity_eV": 5.511}, "values": {"electron_barrier_eV": -0.613, "hole_barrier_eV": 1.385, "work_function_of_slab_underside_eV": 5.857, "vacuum_level_change_on_adding_sheet_eV": -0.849, "rigid_work_of_separation_J_per_m2": 1.183, "spacing_between_outer_planes_A": 2.281}, "cells": [{"contact_thickness": "4 planes", "contact_strains": [-0.008, -0.008], "area_A2": 59.07, "weight": 0.5, "values": {"electron_barrier_eV": -0.599, "hole_barrier_eV": 1.371, "work_function_of_slab_underside_eV": 5.87, "vacuum_level_change_on_adding_sheet_eV": -0.85, "rigid_work_of_separation_J_per_m2": 1.132, "spacing_between_outer_planes_A": 2.301}, "largest_force_eV_per_A": 0.011, "structure_from_learned_potential": {"cell_A": [[8.259, 0.0, 0.0], [-4.129, 7.152, 0.0], [0.0, 0.0, 30.391]], "symbols": ["Bi", "Bi", "Se", "Se", "Se", "Bi", "Bi", "Se", "Se", "Se", "Bi", "Bi", "Se", "Se", "Se", "Bi", "Bi", "Se", "Se", "Se", "Pt", "Pt", "Pt", "Pt", "Pt", "Pt", "Pt", "Pt", "Pt", "Pt", "Pt", "Pt", "Pt", "Pt", "Pt", "Pt", "Pt", "Pt", "Pt", "Pt", "Pt", "Pt", "Pt", "Pt", "Pt", "Pt", "Pt", "Pt", "Pt", "Pt", "Pt", "Pt", "Pt", "Pt", "Pt", "Pt"], "positions_A": [[-0.669, 1.182, 21.832], [1.39, 2.382, 17.715], [-0.673, 3.571, 19.804], [-0.69, 1.18, 16.202], [1.394, 2.378, 23.391], [-2.735, 4.758, 21.735], [-0.654, 5.971, 17.968], [-2.737, 7.145, 19.809], [-2.739, 4.766, 16.449], [-0.669, 5.951, 23.348], [3.452, 1.184, 21.829], [5.515, 2.35, 17.965], [3.462, 3.573, 19.81], [3.471, 1.178, 16.199], [5.524, 2.376, 23.348], [1.395, 4.754, 21.828], [3.429, 5.971, 17.964], [1.394, 7.147, 19.887], [1.39, 4.788, 16.2], [3.462, 5.95, 23.351], [5.511, -0.004, 13.903], [4.132, 2.388, 14.013], [2.751, -0.005, 14.013], [2.762, 4.76, 14.013], [1.382, 2.381, 13.875], [0.012, -0.004, 14.013], [-0.001, 4.76, 14.012], [6.888, 2.388, 14.012], [5.511, 4.766, 14.0], [2.753, 6.358, 11.64], [5.506, 1.589, 11.64], [0.0, 6.358, 11.64], [4.13, 3.974, 11.64], [2.753, 1.589, 11.64], [-2.753, 6.358, 11.64], [1.376, 3.974, 11.64], [0.0, 1.589, 11.64], [-1.376, 3.974, 11.64], [4.13, 5.563, 9.338], [6.882, 0.795, 9.338], [1.376, 5.563, 9.338], [5.506, 3.179, 9.338], [4.13, 0.795, 9.338], [-1.376, 5.563, 9.338], [2.753, 3.179, 9.338], [1.376, 0.795, 9.338], [0.0, 3.179, 9.338], [-2.753, 4.768, 7.0], [-4.13, 7.152, 7.0], [2.753, 4.768, 7.0], [-1.376, 2.384, 7.0], [5.506, 0.0, 7.0], [0.0, 4.768, 7.0], [4.13, 2.384, 7.0], [2.753, 0.0, 7.0], [1.376, 2.384, 7.0]]}, "structure_after_dft": {"cell_A": [[8.259, 0.0, 0.0], [-4.129, 7.152, 0.0], [0.0, 0.0, 30.391]], "symbols": ["Bi", "Bi", "Se", "Se", "Se", "Bi", "Bi", "Se", "Se", "Se", "Bi", "Bi", "Se", "Se", "Se", "Bi", "Bi", "Se", "Se", "Se", "Pt", "Pt", "Pt", "Pt", "Pt", "Pt", "Pt", "Pt", "Pt", "Pt", "Pt", "Pt", "Pt", "Pt", "Pt", "Pt", "Pt", "Pt", "Pt", "Pt", "Pt", "Pt", "Pt", "Pt", "Pt", "Pt", "Pt", "Pt", "Pt", "Pt", "Pt", "Pt", "Pt", "Pt", "Pt", "Pt"], "positions_A": [[-0.666, 1.194, 21.843], [1.391, 2.382, 17.693], [-0.674, 3.573, 19.832], [-0.715, 1.168, 16.176], [1.391, 2.381, 23.415], [-2.738, 4.765, 21.75], [-0.64, 5.98, 17.977], [-2.739, 7.15, 19.832], [-2.741, 4.766, 16.451], [-0.679, 5.954, 23.368], [3.448, 1.193, 21.843], [5.517, 2.339, 17.976], [3.456, 3.573, 19.832], [3.494, 1.166, 16.175], [5.52, 2.387, 23.368], [1.39, 4.756, 21.843], [3.416, 5.979, 17.974], [1.39, 7.15, 19.928], [1.388, 4.812, 16.175], [3.461, 5.954, 23.368], [5.509, -0.001, 13.883], [4.128, 2.388, 13.956], [2.749, 0.001, 13.956], [2.758, 4.761, 13.956], [1.38, 2.384, 13.875], [0.01, 0.001, 13.956], [0.001, 4.761, 13.956], [6.891, 2.388, 13.956], [5.51, 4.767, 13.993], [2.753, 6.358, 11.616], [5.506, 1.589, 11.616], [0.0, 6.358, 11.616], [4.13, 3.974, 11.616], [2.753, 1.589, 11.616], [-2.753, 6.358, 11.616], [1.376, 3.974, 11.616], [0.0, 1.589, 11.616], [-1.376, 3.974, 11.616], [4.13, 5.563, 9.337], [6.882, 0.795, 9.337], [1.376, 5.563, 9.337], [5.506, 3.179, 9.337], [4.13, 0.795, 9.337], [-1.376, 5.563, 9.337], [2.753, 3.179, 9.337], [1.376, 0.795, 9.337], [0.0, 3.179, 9.337], [-2.753, 4.768, 7.031], [-4.13, 7.152, 7.031], [2.753, 4.768, 7.031], [-1.376, 2.384, 7.031], [5.506, 0.0, 7.031], [0.0, 4.768, 7.031], [4.13, 2.384, 7.031], [2.753, 0.0, 7.031], [1.376, 2.384, 7.031]]}}, {"contact_thickness": "5 planes", "contact_strains": [-0.008, -0.008], "area_A2": 59.07, "weight": 0.5, "values": {"electron_barrier_eV": -0.627, "hole_barrier_eV": 1.399, "work_function_of_slab_underside_eV": 5.844, "vacuum_level_change_on_adding_sheet_eV": -0.847, "rigid_work_of_separation_J_per_m2": 1.234, "spacing_between_outer_planes_A": 2.261}, "largest_force_eV_per_A": 0.018, "structure_from_learned_potential": {"cell_A": [[8.259, 0.0, 0.0], [-4.129, 7.152, 0.0], [0.0, 0.0, 32.71]], "symbols": ["Bi", "Bi", "Se", "Se", "Se", "Bi", "Bi", "Se", "Se", "Se", "Bi", "Bi", "Se", "Se", "Se", "Bi", "Bi", "Se", "Se", "Se", "Pt", "Pt", "Pt", "Pt", "Pt", "Pt", "Pt", "Pt", "Pt", "Pt", "Pt", "Pt", "Pt", "Pt", "Pt", "Pt", "Pt", "Pt", "Pt", "Pt", "Pt", "Pt", "Pt", "Pt", "Pt", "Pt", "Pt", "Pt", "Pt", "Pt", "Pt", "Pt", "Pt", "Pt", "Pt", "Pt", "Pt", "Pt", "Pt", "Pt", "Pt", "Pt", "Pt", "Pt", "Pt"], "positions_A": [[4.136, 2.375, 24.056], [6.227, 3.594, 20.286], [4.142, 4.767, 22.131], [4.14, 2.39, 18.768], [6.202, 3.571, 25.668], [2.073, 5.955, 24.148], [4.141, 7.161, 20.038], [2.077, 8.349, 22.126], [2.061, 5.957, 18.525], [4.138, 7.146, 25.71], [8.266, 2.372, 24.149], [10.31, 3.596, 20.287], [8.271, 4.768, 22.203], [8.272, 2.413, 18.522], [10.335, 3.572, 25.668], [6.197, 5.955, 24.148], [8.268, 7.129, 20.284], [6.206, 8.348, 22.13], [6.225, 5.957, 18.522], [8.268, 7.146, 25.672], [5.512, 0.006, 16.335], [4.135, 2.385, 16.32], [2.756, 0.006, 16.336], [2.764, 4.768, 16.336], [1.386, 2.38, 16.334], [0.005, 0.001, 16.196], [0.004, 4.766, 16.224], [6.882, 2.379, 16.336], [5.503, 4.767, 16.336], [2.753, 6.358, 13.956], [5.506, 1.589, 13.956], [0.0, 6.358, 13.956], [4.13, 3.974, 13.956], [2.753, 1.589, 13.956], [-2.753, 6.358, 13.956], [1.376, 3.974, 13.956], [0.0, 1.589, 13.956], [-1.376, 3.974, 13.956], [4.13, 5.563, 11.648], [6.882, 0.795, 11.648], [1.376, 5.563, 11.648], [5.506, 3.179, 11.648], [4.13, 0.795, 11.648], [-1.376, 5.563, 11.648], [2.753, 3.179, 11.648], [1.376, 0.795, 11.648], [0.0, 3.179, 11.648], [-2.753, 4.768, 9.342], [-4.13, 7.152, 9.342], [2.753, 4.768, 9.342], [-1.376, 2.384, 9.342], [5.506, 0.0, 9.342], [0.0, 4.768, 9.342], [4.13, 2.384, 9.342], [2.753, 0.0, 9.342], [1.376, 2.384, 9.342], [-1.376, 3.974, 7.0], [-2.753, 6.358, 7.0], [4.13, 3.974, 7.0], [0.0, 1.589, 7.0], [2.753, 6.358, 7.0], [1.376, 3.974, 7.0], [5.506, 1.589, 7.0], [0.0, 6.358, 7.0], [2.753, 1.589, 7.0]]}, "structure_after_dft": {"cell_A": [[8.259, 0.0, 0.0], [-4.129, 7.152, 0.0], [0.0, 0.0, 32.71]], "symbols": ["Bi", "Bi", "Se", "Se", "Se", "Bi", "Bi", "Se", "Se", "Se", "Bi", "Bi", "Se", "Se", "Se", "Bi", "Bi", "Se", "Se", "Se", "Pt", "Pt", "Pt", "Pt", "Pt", "Pt", "Pt", "Pt", "Pt", "Pt", "Pt", "Pt", "Pt", "Pt", "Pt", "Pt", "Pt", "Pt", "Pt", "Pt", "Pt", "Pt", "Pt", "Pt", "Pt", "Pt", "Pt", "Pt", "Pt", "Pt", "Pt", "Pt", "Pt", "Pt", "Pt", "Pt", "Pt", "Pt", "Pt", "Pt", "Pt", "Pt", "Pt", "Pt", "Pt"], "positions_A": [[4.14, 2.386, 24.028], [6.239, 3.6, 20.268], [4.139, 4.777, 22.115], [4.138, 2.386, 18.75], [6.194, 3.573, 25.652], [2.085, 5.968, 24.133], [4.139, 7.155, 19.94], [2.08, 8.343, 22.115], [2.023, 5.934, 18.455], [4.139, 7.155, 25.705], [8.268, 2.374, 24.132], [10.294, 3.599, 20.265], [8.268, 4.77, 22.208], [8.266, 2.446, 18.453], [10.343, 3.572, 25.652], [6.193, 5.968, 24.132], [8.266, 7.111, 20.266], [6.198, 8.343, 22.115], [6.253, 5.932, 18.453], [8.269, 7.166, 25.652], [5.511, 0.008, 16.279], [4.132, 2.384, 16.316], [2.752, 0.008, 16.278], [2.763, 4.768, 16.279], [1.384, 2.378, 16.278], [0.002, 0.0, 16.204], [0.002, 4.768, 16.207], [6.88, 2.378, 16.279], [5.5, 4.768, 16.279], [2.753, 6.358, 13.932], [5.506, 1.589, 13.932], [0.0, 6.358, 13.932], [4.13, 3.974, 13.932], [2.753, 1.589, 13.932], [-2.753, 6.358, 13.932], [1.376, 3.974, 13.932], [0.0, 1.589, 13.932], [-1.376, 3.974, 13.932], [4.13, 5.563, 11.653], [6.882, 0.795, 11.653], [1.376, 5.563, 11.653], [5.506, 3.179, 11.653], [4.13, 0.795, 11.653], [-1.376, 5.563, 11.653], [2.753, 3.179, 11.653], [1.376, 0.795, 11.653], [0.0, 3.179, 11.653], [-2.753, 4.768, 9.375], [-4.13, 7.152, 9.375], [2.753, 4.768, 9.375], [-1.376, 2.384, 9.375], [5.506, 0.0, 9.375], [0.0, 4.768, 9.375], [4.13, 2.384, 9.375], [2.753, 0.0, 9.375], [1.376, 2.384, 9.375], [-1.376, 3.974, 7.064], [-2.753, 6.358, 7.064], [4.13, 3.974, 7.064], [0.0, 1.589, 7.064], [2.753, 6.358, 7.064], [1.376, 3.974, 7.064], [5.506, 1.589, 7.064], [0.0, 6.358, 7.064], [2.753, 1.589, 7.064]]}}], "notes_on_the_results": {"notes": ["in the slab's own method the sheet's conduction edge lies at −0.11 eV from the Fermi level, so with 0.1 eV of smearing electrons enter that band and hold the Fermi level there; the electron barrier uses HSE06's edge with its spin–orbit shift, which lies at −0.51 eV from that one", "a negative electron barrier means that there is none, and its size is overstated, by up to 0.51 eV, since in the slab's own method, which has no spin–orbit coupling, that band begins to fill so much later", "the sheet is chemically bound, by over 1 J/m², so mixed states may lie in its gap, and the barriers only say where the free sheet's edges would lie"]}, "run_times": ["starting structure from the learned potential PET-MAD, 2 runs (56 to 65 atoms): 29 to 34 s each on 16 vCPUs (AMD EPYC, Intel Xeon).", "r²SCAN+rVV10 relaxation in our DFT code, 2 runs (56 to 65 atoms): 266 to 689 s each on 16 vCPUs (AMD EPYC, Intel Xeon).", "r²SCAN+rVV10 single point in our DFT code, 2 runs (56 to 65 atoms): 810 to 840 s each on 16 vCPUs (Intel Xeon).", "r²SCAN+rVV10 single points on the whole and its two parts in our DFT code, 2 runs (56 to 65 atoms): 175 to 227 s each on 16 vCPUs (AMD EPYC).", "HSE06 run on the free sheet of Bi₂Se₃ for its spin–orbit shifts, without the coupling, started from r²SCAN, in our DFT code (5 atoms): 58 s on 16 vCPUs (Intel Xeon).", "HSE06 run on the free sheet of Bi₂Se₃ for its spin–orbit shifts, with the coupling, started from r²SCAN, in our DFT code (5 atoms): 725 s on 16 vCPUs (Intel Xeon)."]}